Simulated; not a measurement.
{"material": "AlN/Al₀.₈₁₂₅Ga₀.₁₈₇₅N on Al₀.₁₈₇₅Ga₀.₈₁₂₅N(0001)", "family": "junctions of wurtzite nitrides and oxides", "design": {"substrate": "Al0.1875Ga0.8125N", "face": "0001", "first": "AlN", "second": "Al0.8125Ga0.1875N"}, "junction": "AlN/Al₀.₈₁₂₅Ga₀.₁₈₇₅N on Al₀.₁₈₇₅Ga₀.₈₁₂₅N(0001)", "substrate": "Al0.1875Ga0.8125N", "face": "0001", "method": "VASP. Each layer is strained to the substrate's lattice and relaxed in r²SCAN+rVV10. Its band edges are HSE06's, plus the shift that spin–orbit coupling gives the valence edge in r²SCAN. A superlattice of the two, relaxed in r²SCAN, lines them up. An alloy's conduction edge is the centre of its lowest unfolded valley.", "check_against_measurements": {"summary": "Against ten measured wurtzite junctions, all with GaN or ZnO as one side, changes in the barrier for holes were worse than predicting none. That comes from ScAlN on GaN, which missed a second-hand value (Jin et al., 2020, as quoted by Lonergan et al., 2026) by 0.79 eV. Our DFT code gives the same barrier within 0.01, and the cause is unchecked. Scandium was left out of these rules after that was seen. The other nine missed by 0.07 on average, where their measured barriers average only 0.11 and none is over 0.25, so they miss the bar too. Of four barriers for electrons, two came out at about half the measured value, and one at over twice it. Larger barriers are unchecked, and the gaps weren't scored.", "properties": {"barrier for electrons": {"bar": "missed, with only four measured junctions against the six needed, which were 0.18 eV off on barriers that average 0.33", "least_change_taken_as_resolved": "0.35 eV"}, "barrier for holes": {"bar": "missed, with an error in a change of 0.25 eV, or 0.09 without one junction with scandium, where predicting no change has 0.17 and the bar is half of that", "least_change_taken_as_resolved": "0.35 eV"}}, "failed": {"barrier for holes, counting one junction with scandium, which was then left out of the family": "an error in a change of 0.25 eV, against a bar of 0.09 and 0.17 for predicting no change"}}, "limits": "The atoms are at rest and the interfaces abrupt. Each layer is taken as coherent and uniform, whether or not it could be grown so. This method's gaps are mostly too small, by up to about 0.3 eV in cubic III–V compounds, 0.5 in cubic II–VI ones and 0.9 in ZnO, so it can close a narrow gap that is really open. On this polar face the layers' polarisation gives them fields. The barriers are the steps at the interfaces, without those. An alloy's small cell can split its top valence bands without any strain, which lifts its valence edge. The small cell also mixes the valleys, so the conduction edge can lie 0.3 eV above the cell's lowest level, and is then uncertain by about 0.1. The line-up is the mean over two cuts of the alloy's cell, of which the first is shown.", "definition": "A barrier is the step in energy that a carrier meets in passing from the first layer into the second, as the mean of the superlattice's two interfaces. For electrons it is the second layer's conduction edge less the first's, and for holes the first layer's valence edge less the second's.", "barriers_eV": {"HSE06": {"electrons": -0.359, "holes": -0.058}, "HSE06 with spin–orbit coupling": {"electrons": -0.359, "holes": -0.058}}, "alignment_as_calculated": "of type I, with both carriers in the second layer, though its smaller barrier is near enough to zero for the method's error to change the type", "fields_along_0001_in_the_superlattices_layers_MV_per_cm": [1.5, -1.7], "first_layer": {"material": "AlN", "cell": "four atoms", "unstrained_a_by_Vegards_law_A": 3.102, "mean_strain_in_plane_percent": 2.1, "strain_along_growth_axis_percent": -1.25, "mean_tensile_stress_in_plane_GPa": 9.5, "mean_bond_lengths_A": {"Al–N": 1.908}, "band_gap_eV": {"HSE06": 5.183, "HSE06 with spin–orbit coupling": 5.183}, "HSE06_valleys_above_conduction_edge_eV": {"Γ": [-0.0], "U": [0.97, 0.97, 0.97], "K": [1.15], "M": [1.55, 1.55, 1.55]}, "r2SCAN_splitting_of_top_two_valence_bands_eV": 0.478, "structure_before_relaxing": {"cell_A": [[3.167, 0.0, 0.0], [-1.584, 2.743, 0.0], [0.0, 0.0, 4.909]], "symbols": ["Al", "N", "Al", "N"], "positions_A": [[-0.0, 1.828, 1.227], [-0.0, 1.828, 3.068], [1.584, 0.914, 3.681], [1.584, 0.914, 0.614]]}, "structure_after_relaxing": {"cell_A": [[3.167, 0.0, 0.0], [-1.584, 2.743, 0.0], [0.0, 0.0, 4.908]], "symbols": ["Al", "N", "Al", "N"], "positions_A": [[0.0, 1.828, 1.196], [-0.0, 1.828, 3.098], [1.584, 0.914, 3.65], [1.584, 0.914, 0.644]]}}, "second_layer": {"material": "Al0.8125Ga0.1875N", "cell": "one special quasirandom structure of 32 atoms", "unstrained_a_by_Vegards_law_A": 3.117, "mean_strain_in_plane_percent": 1.6, "strain_along_growth_axis_percent": -0.78, "mean_tensile_stress_in_plane_GPa": 7.5, "mean_bond_lengths_A": {"Al–N": 1.906, "Ga–N": 1.956}, "band_gap_eV": {"HSE06": 4.765, "HSE06 with spin–orbit coupling": 4.765}, "HSE06_valleys_above_conduction_edge_eV": {"Γ": [0.0], "U": [1.22, 1.22, 1.22], "K": [1.58], "M": [1.86, 1.84, 1.84]}, "r2SCAN_splitting_of_top_two_valence_bands_by_strain_and_the_cells_low_symmetry_eV": 0.256, "structure_before_relaxing": {"cell_A": [[6.334, 0.0, 0.0], [-3.167, 5.485, 0.0], [0.0, 0.0, 9.925]], "symbols": ["Al", "N", "Al", "N", "Al", "N", "Al", "N", "Al", "N", "Al", "N", "Al", "N", "Ga", "N", "Ga", "N", "Al", "N", "Al", "N", "Al", "N", "Ga", "N", "Al", "N", "Al", "N", "Al", "N"], "positions_A": [[-0.0, 1.828, 1.241], [-0.0, 1.828, 3.101], [1.584, 0.914, 3.722], [1.584, 0.914, 0.62], [-0.0, 1.828, 6.203], [-0.0, 1.828, 8.064], [1.584, 0.914, 8.684], [1.584, 0.914, 5.583], [-1.584, 4.571, 1.241], [-1.584, 4.571, 3.101], [-0.0, 3.657, 3.722], [-0.0, 3.657, 0.62], [-1.584, 4.571, 6.203], [-1.584, 4.571, 8.064], [-0.0, 3.657, 8.684], [-0.0, 3.657, 5.583], [3.167, 1.828, 1.241], [3.167, 1.828, 3.101], [4.75, 0.914, 3.722], [4.75, 0.914, 0.62], [3.167, 1.828, 6.203], [3.167, 1.828, 8.064], [4.75, 0.914, 8.684], [4.75, 0.914, 5.583], [1.584, 4.571, 1.241], [1.584, 4.571, 3.101], [3.167, 3.657, 3.722], [3.167, 3.657, 0.62], [1.584, 4.571, 6.203], [1.584, 4.571, 8.064], [3.167, 3.657, 8.684], [3.167, 3.657, 5.583]]}, "structure_after_relaxing": {"cell_A": [[6.334, 0.0, 0.0], [-3.167, 5.485, 0.0], [0.0, 0.0, 9.942]], "symbols": ["Al", "N", "Al", "N", "Al", "N", "Al", "N", "Al", "N", "Al", "N", "Al", "N", "Ga", "N", "Ga", "N", "Al", "N", "Al", "N", "Al", "N", "Ga", "N", "Al", "N", "Al", "N", "Al", "N"], "positions_A": [[0.001, 1.823, 1.231], [-0.001, 1.824, 3.139], [1.58, 0.912, 3.716], [1.548, 0.894, 0.63], [0.002, 1.827, 6.179], [0.003, 1.789, 8.072], [1.581, 0.913, 8.664], [1.583, 0.914, 5.614], [-1.588, 4.575, 1.231], [-1.587, 4.573, 3.139], [-0.006, 3.654, 3.711], [-0.034, 3.637, 0.687], [-1.584, 4.573, 6.179], [-1.616, 4.593, 8.072], [-0.003, 3.655, 8.666], [-0.003, 3.655, 5.616], [3.168, 1.829, 1.22], [3.168, 1.829, 3.186], [4.754, 0.918, 3.728], [4.787, 0.935, 0.606], [3.165, 1.827, 6.187], [3.163, 1.826, 8.096], [4.752, 0.915, 8.65], [4.75, 0.918, 5.624], [1.59, 4.575, 1.233], [1.587, 4.573, 3.196], [3.172, 3.658, 3.728], [3.203, 3.678, 0.606], [1.583, 4.571, 6.175], [1.615, 4.589, 8.075], [3.169, 3.658, 8.65], [3.17, 3.655, 5.624]]}}, "superlattice_before_relaxing": {"cell_A": [[6.334, 0.0, 0.0], [-3.167, 5.485, 0.0], [0.0, 0.0, 29.637]], "symbols": ["Al", "N", "Al", "N", "Al", "N", "Al", "N", "Al", "N", "Al", "N", "Al", "N", "Al", "N", "Al", "N", "Al", "N", "Al", "N", "Al", "N", "Al", "N", "Al", "N", "Al", "N", "Al", "N", "Al", "N", "Al", "N", "Al", "N", "Al", "N", "Al", "N", "Al", "N", "Al", "N", "Al", "N", "Al", "N", "Al", "N", "Al", "N", "Al", "N", "Al", "N", "Al", "N", "Al", "N", "Ga", "N", "Ga", "N", "Al", "N", "Al", "N", "Al", "N", "Ga", "N", "Al", "N", "Al", "N", "Al", "N", "Al", "N", "Al", "N", "Al", "N", "Al", "N", "Ga", "N", "Al", "N", "Ga", "N", "Al", "N"], "positions_A": [[-0.0, 1.828, 1.196], [-0.0, 1.828, 3.098], [1.584, 0.914, 3.65], [1.584, 0.914, 0.644], [-0.0, 1.828, 6.104], [-0.0, 1.828, 8.006], [1.584, 0.914, 8.558], [1.584, 0.914, 5.552], [-0.0, 1.828, 11.012], [-0.0, 1.828, 12.914], [1.584, 0.914, 13.466], [1.584, 0.914, 10.46], [-1.584, 4.571, 1.196], [-1.584, 4.571, 3.098], [-0.0, 3.657, 3.65], [-0.0, 3.657, 0.644], [-1.584, 4.571, 6.104], [-1.584, 4.571, 8.006], [-0.0, 3.657, 8.558], [-0.0, 3.657, 5.552], [-1.584, 4.571, 11.012], [-1.584, 4.571, 12.914], [-0.0, 3.657, 13.466], [-0.0, 3.657, 10.46], [3.167, 1.828, 1.196], [3.167, 1.828, 3.098], [4.75, 0.914, 3.65], [4.75, 0.914, 0.644], [3.167, 1.828, 6.104], [3.167, 1.828, 8.006], [4.75, 0.914, 8.558], [4.75, 0.914, 5.552], [3.167, 1.828, 11.012], [3.167, 1.828, 12.914], [4.75, 0.914, 13.466], [4.75, 0.914, 10.46], [1.584, 4.571, 1.196], [1.584, 4.571, 3.098], [3.167, 3.657, 3.65], [3.167, 3.657, 0.644], [1.584, 4.571, 6.104], [1.584, 4.571, 8.006], [3.167, 3.657, 8.558], [3.167, 3.657, 5.552], [1.584, 4.571, 11.012], [1.584, 4.571, 12.914], [3.167, 3.657, 13.466], [3.167, 3.657, 10.46], [0.001, 1.823, 15.955], [-0.001, 1.824, 17.863], [1.58, 0.912, 18.44], [1.548, 0.894, 15.354], [0.002, 1.827, 20.903], [0.003, 1.789, 22.796], [1.581, 0.913, 23.388], [1.583, 0.914, 20.338], [-1.588, 4.575, 15.955], [-1.587, 4.573, 17.863], [-0.006, 3.654, 18.435], [-0.034, 3.637, 15.411], [-1.584, 4.573, 20.903], [-1.616, 4.593, 22.796], [-0.003, 3.655, 23.39], [-0.003, 3.655, 20.34], [3.168, 1.829, 15.944], [3.168, 1.829, 17.91], [4.754, 0.918, 18.452], [4.787, 0.935, 15.33], [3.165, 1.827, 20.911], [3.163, 1.826, 22.82], [4.752, 0.915, 23.374], [4.75, 0.918, 20.348], [1.59, 4.575, 15.957], [1.587, 4.573, 17.92], [3.172, 3.658, 18.452], [3.203, 3.678, 15.33], [1.583, 4.571, 20.899], [1.615, 4.589, 22.799], [3.169, 3.658, 23.374], [3.17, 3.655, 20.348], [0.001, 1.823, 25.897], [-0.001, 1.824, 27.805], [1.58, 0.912, 28.382], [1.548, 0.894, 25.296], [-1.588, 4.575, 25.897], [-1.587, 4.573, 27.805], [-0.006, 3.654, 28.377], [-0.034, 3.637, 25.353], [3.168, 1.829, 25.886], [3.168, 1.829, 27.852], [4.754, 0.918, 28.394], [4.787, 0.935, 25.272], [1.59, 4.575, 25.899], [1.587, 4.573, 27.862], [3.172, 3.658, 28.394], [3.203, 3.678, 25.272]]}, "superlattice_after_relaxing": {"cell_A": [[6.334, 0.0, 0.0], [-3.167, 5.485, 0.0], [0.0, 0.0, 29.637]], "symbols": ["Al", "N", "Al", "N", "Al", "N", "Al", "N", "Al", "N", "Al", "N", "Al", "N", "Al", "N", "Al", "N", "Al", "N", "Al", "N", "Al", "N", "Al", "N", "Al", "N", "Al", "N", "Al", "N", "Al", "N", "Al", "N", "Al", "N", "Al", "N", "Al", "N", "Al", "N", "Al", "N", "Al", "N", "Al", "N", "Al", "N", "Al", "N", "Al", "N", "Al", "N", "Al", "N", "Al", "N", "Ga", "N", "Ga", "N", "Al", "N", "Al", "N", "Al", "N", "Ga", "N", "Al", "N", "Al", "N", "Al", "N", "Al", "N", "Al", "N", "Al", "N", "Al", "N", "Ga", "N", "Al", "N", "Ga", "N", "Al", "N"], "positions_A": [[0.001, 1.83, 1.2], [0.001, 1.829, 3.097], [1.584, 0.914, 3.652], [1.581, 0.913, 0.64], [-0.0, 1.828, 6.105], [-0.001, 1.828, 8.003], [1.583, 0.914, 8.557], [1.584, 0.914, 5.55], [0.001, 1.829, 11.009], [0.001, 1.83, 12.906], [1.579, 0.912, 13.47], [1.583, 0.914, 10.454], [-1.582, 4.571, 1.2], [-1.582, 4.572, 3.097], [0.001, 3.657, 3.652], [-0.003, 3.655, 0.635], [-1.584, 4.571, 6.105], [-1.584, 4.571, 8.003], [-0.0, 3.657, 8.556], [0.0, 3.657, 5.55], [-1.583, 4.571, 11.009], [-1.582, 4.572, 12.906], [-0.004, 3.655, 13.469], [-0.0, 3.657, 10.454], [3.167, 1.828, 1.197], [3.166, 1.828, 3.095], [4.75, 0.914, 3.649], [4.753, 0.917, 0.647], [3.167, 1.829, 6.105], [3.167, 1.829, 8.003], [4.75, 0.914, 8.559], [4.75, 0.914, 5.548], [3.165, 1.827, 11.014], [3.164, 1.827, 12.914], [4.753, 0.915, 13.461], [4.749, 0.914, 10.458], [1.583, 4.571, 1.194], [1.583, 4.571, 3.093], [3.167, 3.657, 3.649], [3.171, 3.658, 0.647], [1.584, 4.571, 6.105], [1.584, 4.571, 8.003], [3.166, 3.657, 8.559], [3.167, 3.657, 5.548], [1.581, 4.57, 11.014], [1.58, 4.569, 12.914], [3.169, 3.658, 13.461], [3.166, 3.656, 10.458], [0.001, 1.829, 15.959], [-0.0, 1.829, 17.869], [1.58, 0.912, 18.442], [1.548, 0.893, 15.375], [0.002, 1.826, 20.903], [0.003, 1.789, 22.797], [1.582, 0.913, 23.383], [1.583, 0.914, 20.341], [-1.582, 4.572, 15.959], [-1.583, 4.571, 17.869], [-0.005, 3.654, 18.445], [-0.036, 3.636, 15.376], [-1.584, 4.574, 20.903], [-1.616, 4.593, 22.797], [-0.002, 3.656, 23.388], [-0.003, 3.655, 20.348], [3.167, 1.828, 15.96], [3.168, 1.829, 17.923], [4.755, 0.918, 18.454], [4.786, 0.934, 15.356], [3.165, 1.827, 20.909], [3.164, 1.827, 22.819], [4.752, 0.916, 23.371], [4.751, 0.917, 20.351], [1.583, 4.571, 15.961], [1.584, 4.572, 17.928], [3.173, 3.659, 18.454], [3.202, 3.678, 15.356], [1.585, 4.572, 20.9], [1.615, 4.59, 22.801], [3.17, 3.658, 23.371], [3.17, 3.656, 20.351], [0.002, 1.823, 25.892], [0.0, 1.825, 27.801], [1.579, 0.912, 28.376], [1.549, 0.894, 25.294], [-1.587, 4.576, 25.892], [-1.587, 4.573, 27.801], [-0.005, 3.654, 28.368], [-0.034, 3.637, 25.354], [3.168, 1.829, 25.885], [3.168, 1.829, 27.854], [4.756, 0.918, 28.388], [4.787, 0.936, 25.272], [1.591, 4.576, 25.894], [1.587, 4.573, 27.86], [3.173, 3.66, 28.388], [3.204, 3.677, 25.272]]}, "run_times": ["r²SCAN+rVV10 relaxation of a strained layer in VASP, 2 runs (4 to 32 atoms): 86 to 768 s each on 16 vCPUs (AMD EPYC).", "r²SCAN and HSE06 levels of a strained layer in VASP, 2 runs (4 to 32 atoms): 81 to 922 s each on 16 vCPUs (AMD EPYC).", "r²SCAN levels of a strained layer, without and with spin–orbit coupling, in VASP, 2 runs (4 to 32 atoms): 53 to 395 s each on 16 vCPUs (AMD EPYC, Intel Xeon).", "r²SCAN relaxation of the superlattice in VASP, 2 runs (96 atoms): 633 to 671 s each on 60 vCPUs (AMD EPYC)."]}